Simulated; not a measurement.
{"formula": "SrPdGa6", "space_group": "P4/mmm", "property": "relaxed structure and formation energy", "method": {"name": "r²SCAN", "program": "dft", "known_error": "On alloys and other crystals with few anions or none in our tests, it missed measured formation enthalpies by 0.05 eV per atom and volumes by 1.5% on average. Its competing phases and elements may have used one too. Put on one zero, their energies agreed within 0.13 meV per atom in nine of ten, but about one magnetic run in fifty ended in another state."}, "notes": ["A learned potential took the relaxation's first steps, and DFT finished it. No distortion of lower symmetry was looked for, except any that an order of spins or orbitals brings, so the crystal may be unstable against one.", "The hull is built from a list of measured and predicted phases of these elements, in the same method. Most of those were relaxed by a learned potential and then loosely by DFT, which in a few left the potential's cell as it was.", "In our tests the cohesive energies of 22 transition metals missed by 0.4 eV per atom on average, and a compound carries its elements' errors in proportion.", "The states at the Fermi level are averaged over about 0.1 eV.", "A label such as Ga1 counts that element's sites, in the structure's order.", "Our list of phases has no other structure of this formula, so none was compared."], "structure": {"cell": {"a": 4.388, "c": 8.051}, "sites": [["Sr", "1a", 0, 0, 0], ["Pd", "1b", 0, 0, 0.5], ["Ga", "2h", 0.5, 0.5, 0.1541], ["Ga", "4i", 0, 0.5, 0.3317]], "relaxed_in": "r²SCAN", "before_relaxation": {"source": "a calculated one from the Open Quantum Materials Database", "space_group": "P4/mmm", "cell": {"a": 4.426, "c": 8.168}, "sites": [["Sr", "1a", 0, 0, 0], ["Pd", "1b", 0, 0, 0.5], ["Ga", "2h", 0.5, 0.5, 0.1527], ["Ga", "4i", 0, 0.5, 0.3311]]}}, "values": {"formation_energy_eV_per_atom": -0.487, "energy_above_hull_meV_per_atom": 0, "cohesive_energy_eV_per_atom": 3.35, "band_gap_eV": 0.0, "states_at_fermi_level_per_eV_per_atom": 0.26, "unenhanced_sommerfeld_coefficient_mJ_per_K2_per_mol_of_atoms": 0.61, "density_g_per_cm3": 6.56, "volume_Å3_per_atom": 19.38, "magnetic_order": "none", "dimensions_of_bonding": 3, "is_polar": false, "nearest_neighbours_Å": {"Ga–Ga": 2.48, "Pd–Ga": 2.58, "Sr–Ga": 3.34}, "neighbours": {"Sr": "16 Ga (8 at 3.34 and 8 at 3.46 Å)", "Pd": "8 Ga at 2.58 Å [cube]", "Ga1": "5 Ga (1 at 2.48 and 4 at 2.62 Å) and 4 Sr at 3.34 Å", "Ga2": "2 Pd at 2.58 Å, 7 Ga (2 at 2.62, 1 at 2.71 and 4 at 3.10 Å) and 2 Sr at 3.46 Å"}, "lowest_mixture_of_other_formulas": [{"formula": "Sr2PdGa10", "space_group": "I4/mmm", "share_of_atoms": 0.812, "formation_energy_eV_per_atom": -0.483, "structure_is_by_analogy": true}, {"formula": "Pd3Ga7", "space_group": "Im-3m", "share_of_atoms": 0.125, "formation_energy_eV_per_atom": -0.418, "structure_is_from": "the Materials Project"}, {"formula": "Pd2Ga3", "space_group": "P-3m1", "share_of_atoms": 0.062, "formation_energy_eV_per_atom": -0.538, "structure_is_by_analogy": true}], "energy_above_that_mixture_meV_per_atom": -8}, "notes_on_the_results": {"notes": ["The formation energy is relative to fcc Sr (ferromagnetic in r²SCAN, unlike the real metal; the moments lower it by about 8 meV per atom), fcc Pd (ferromagnetic in r²SCAN, unlike the real metal; the moments lower it by about 10 meV per atom) and α-Ga.", "The relaxed crystal is itself among the listed phases, one from OQMD.", "No moments survive from a start with parallel spins."]}, "run_times": {"relaxation_and_ground_state": ["The learned potential PET-MAD, first guess at the structure, which DFT may not use (8 atoms): 13 s on 4 vCPUs (AMD EPYC).", "r²SCAN single point, 4 runs (8 atoms): from 8 s (192 k-points, light settings) to 17 s (576 k-points) on 4 vCPUs (AMD EPYC), summing to 47 s.", "r²SCAN relaxation (8 atoms, 294 k-points, 5 steps): 13 s on 4 vCPUs (AMD EPYC).", "r²SCAN relaxation (8 atoms, 576 k-points, 5 steps): 12 s on 16 vCPUs (AMD EPYC).", "r²SCAN single point with band energies (8 atoms, 294 k-points, bands at 152 k-points): 17 s on 4 vCPUs (AMD EPYC).", "Together these used 9.2 vCPU-minutes."]}}